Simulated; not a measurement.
{"formula": "CdSe", "space_group": "F-43m", "property": "cell", "units": {"volume": "Å³ per atom", "a": "Å"}, "notes": ["A calculated cell leaves out zero-point and thermal expansion, unless its method names them.", "The starting structure is a calculated one from the Materials Project, with 2 atoms in the primitive cell.", "A method without structure_from relaxed the crystal itself. Its time sums all of its runs on this crystal, with any search of magnetic orders. A method with structure_from starts from that ground state, whose runs its time leaves out, and so does one with relaxed_again_from, which then relaxes the crystal by its own method. Runs on elements and free atoms, which many crystals share, are mostly left out too. Machines differ, so like runs' times can differ severalfold. K-points are counted before symmetry."], "calculated": {"the local density approximation": [{"method": "LDA", "program": "our DFT code", "values": {"volume": 27.1, "a": 6.007}, "vCPU_hours": 0.029, "longest_run": "Our DFT code, LDA single point (2 atoms, 6×6×6 k-mesh, spin-polarised): 5 s on 4 vCPUs (AMD EPYC)"}], "GGAs": [{"method": "AM05", "program": "VASP 6.6.1", "values": {"volume": 28.44, "a": 6.104}}, {"method": "BLYP", "program": "our DFT code", "values": {"volume": 31.53, "a": 6.318}, "vCPU_hours": 0.037, "longest_run": "Our DFT code, BLYP relaxation (2 atoms, 7×7×7 k-mesh, 5 steps): 5 s on 4 vCPUs (AMD EPYC)"}, {"method": "PBE", "program": "our DFT code", "values": {"volume": 29.73, "a": 6.196}, "vCPU_hours": 0.027, "longest_run": "Our DFT code, PBE relaxation (2 atoms, 7×7×7 k-mesh, 5 steps): 5 s on 4 vCPUs (AMD EPYC)"}, {"method": "PBEsol", "program": "our DFT code", "values": {"volume": 28.12, "a": 6.082}, "vCPU_hours": 0.027, "longest_run": "Our DFT code, PBEsol relaxation (2 atoms, 7×7×7 k-mesh, 5 steps): 5 s on 4 vCPUs (AMD EPYC)"}, {"method": "revPBE", "program": "our DFT code", "values": {"volume": 30.67, "a": 6.26}, "vCPU_hours": 0.029, "longest_run": "Our DFT code, revPBE relaxation (2 atoms, 7×7×7 k-mesh, 5 steps): 6 s on 4 vCPUs (AMD EPYC)"}, {"method": "RPBE", "program": "our DFT code", "values": {"volume": 31.03, "a": 6.285}, "vCPU_hours": 0.029, "longest_run": "Our DFT code, RPBE single point (2 atoms, 6×6×6 k-mesh, spin-polarised): 5 s on 4 vCPUs (AMD EPYC)"}], "GGAs with dispersion forces": [{"method": "BEEF-vdW", "program": "VASP 6.6.1", "values": {"volume": 30.49, "a": 6.248}}, {"method": "optB86b-vdW", "program": "VASP 6.6.1", "values": {"volume": 28.88, "a": 6.136}}, {"method": "optB88-vdW", "program": "VASP 6.6.1", "values": {"volume": 29.39, "a": 6.172}}, {"method": "PBE+D3", "program": "our DFT code", "values": {"volume": 28.53, "a": 6.111}, "vCPU_hours": 0.029, "longest_run": "Our DFT code, PBE+D3 single point (2 atoms, 6×6×6 k-mesh, spin-polarised): 5 s on 4 vCPUs (AMD EPYC)"}, {"method": "rev-vdW-DF2", "program": "VASP 6.6.1", "values": {"volume": 29.01, "a": 6.145}}, {"method": "revPBE+D3", "program": "our DFT code", "values": {"volume": 28.21, "a": 6.088}, "vCPU_hours": 0.029, "longest_run": "Our DFT code, revPBE+D3 relaxation (2 atoms, 7×7×7 k-mesh, 5 steps): 5 s on 4 vCPUs (AMD EPYC)"}, {"method": "rVV10", "program": "VASP 6.6.1", "values": {"volume": 29.99, "a": 6.214}}, {"method": "vdW-DF-cx", "program": "VASP 6.6.1", "values": {"volume": 28.44, "a": 6.105}}, {"method": "vdW-DF2", "program": "VASP 6.6.1", "values": {"volume": 32.2, "a": 6.363}}, {"method": "vdW-DF3-opt2", "program": "VASP 6.6.1", "values": {"volume": 28.82, "a": 6.132}}], "meta-GGAs": [{"method": "LAK", "program": "VASP 6.6.1", "values": {"volume": 30.22, "a": 6.229}}, {"method": "MS2", "program": "VASP 6.6.1", "values": {"volume": 28.51, "a": 6.11}}, {"method": "OFR2", "program": "VASP 6.6.1", "values": {"volume": 28.1, "a": 6.081}}, {"method": "revTPSS", "program": "VASP 6.6.1", "values": {"volume": 28.97, "a": 6.143}}, {"method": "r²SCAN", "program": "our DFT code", "values": {"volume": 28.86, "a": 6.135}, "vCPU_hours": 0.038, "longest_run": "Our DFT code, r²SCAN single point (2 atoms, 6×6×6 k-mesh, spin-polarised): 15 s on 4 vCPUs (Intel Xeon)"}, {"method": "r²SCAN", "program": "VASP 6.6.1", "values": {"volume": 28.81, "a": 6.131}}, {"method": "r²SCAN+D3", "program": "our DFT code", "values": {"volume": 28.38, "a": 6.101}, "vCPU_hours": 0.027, "longest_run": "Our DFT code, r²SCAN+D3 single point (2 atoms, 6×6×6 k-mesh, spin-polarised): 5 s on 4 vCPUs (AMD EPYC)"}, {"method": "r²SCAN+D4", "program": "our DFT code", "values": {"volume": 28.52, "a": 6.111}, "vCPU_hours": 0.023, "longest_run": "Our DFT code, r²SCAN+D4 single point (2 atoms, 6×6×6 k-mesh, spin-polarised): 5 s on 4 vCPUs (AMD EPYC)"}, {"method": "r²SCAN+rVV10", "program": "our DFT code", "values": {"volume": 28.39, "a": 6.101}, "vCPU_hours": 0.024, "longest_run": "Our DFT code, r²SCAN+rVV10 single point (2 atoms, 6×6×6 k-mesh, spin-polarised): 5 s on 4 vCPUs (Intel Xeon)"}, {"method": "SCAN", "program": "VASP 6.6.1", "values": {"volume": 28.57, "a": 6.114}}], "hybrid functionals": [{"method": "B3LYP", "program": "our DFT code", "values": {"volume": 30.32, "a": 6.237}, "vCPU_hours": 0.11, "longest_run": "Our DFT code, r²SCAN single point (2 atoms, 6×6×6 k-mesh, spin-polarised): 15 s on 4 vCPUs (Intel Xeon)"}, {"method": "HSE06", "program": "our DFT code", "values": {"volume": 29.01, "a": 6.145}, "vCPU_hours": 0.12, "longest_run": "Our DFT code, r²SCAN single point (2 atoms, 6×6×6 k-mesh, spin-polarised): 15 s on 4 vCPUs (Intel Xeon)"}, {"method": "HSE06+D3", "program": "our DFT code", "values": {"volume": 27.71, "a": 6.052}, "vCPU_hours": 0.19, "longest_run": "Our DFT code, HSE06+D3 relaxation (2 atoms, 5×5×5 k-mesh, 4 steps): 22 s on 16 vCPUs (Intel Xeon)"}, {"method": "HSEsol", "program": "our DFT code", "values": {"volume": 27.96, "a": 6.07}, "vCPU_hours": 0.16, "longest_run": "Our DFT code, HSEsol relaxation (2 atoms, 5×5×5 k-mesh, 4 steps): 16 s on 16 vCPUs (Intel Xeon)"}, {"method": "PBE0", "program": "our DFT code", "values": {"volume": 28.9, "a": 6.138}, "vCPU_hours": 0.1, "longest_run": "Our DFT code, r²SCAN single point (2 atoms, 6×6×6 k-mesh, spin-polarised): 15 s on 4 vCPUs (Intel Xeon)"}, {"method": "r²SCAN0", "program": "our DFT code", "values": {"volume": 28.53, "a": 6.111}, "vCPU_hours": 0.15, "longest_run": "Our DFT code, r²SCAN0 single point with band energies (2 atoms, 7×7×7 k-mesh, bands at 1 k-point): 17 s on 16 vCPUs (Intel Xeon)"}, {"method": "r²SCANh", "program": "our DFT code", "values": {"volume": 28.72, "a": 6.125}, "vCPU_hours": 0.11, "longest_run": "Our DFT code, r²SCAN single point (2 atoms, 6×6×6 k-mesh, spin-polarised): 15 s on 4 vCPUs (Intel Xeon)"}]}}